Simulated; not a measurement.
{"formula": "Sb2F7", "space_group": "P2_1/m", "property": "lattice thermal conductivity", "of": {"temperature_K": 300}, "method": {"name": "the phonons' Boltzmann equation with three-phonon, four-phonon and isotope scattering, and wave-like tunnelling between branches, on forces from r²SCAN+rVV10", "program": "The DFT code, phono3py 4.13 and FourPhonon 1.3, with our own scripts for the force constants", "known_error": "In our tests near 300 K, some in PBEsol, crystals that were too anharmonic for this method or had imaginary modes came out at 0.3 to 4 times the measured value."}, "notes": ["An element's sites are numbered in the order in which the structure lists them.", "Wavevectors q are in the reciprocal axes of the conventional cell.", "The values leave out spin–orbit coupling.", "The remaining notes are on the crystal's structure and ground state.", "The gap of a halide in r²SCAN+rVV10 is typically 25 to 35% too narrow, by our tests."], "caution": "Some of these results are doubtful; see the notes after them.", "structure": {"cell": {"a": 4.664, "b": 10.726, "c": 10.687, "beta": 95.44}, "sites": [["Sb", "2e", 0.0788, 0.25, 0.4776], ["Sb", "2e", 0.6478, 0.25, 0.0795], ["Sb", "4f", 0.3055, 0.5608, 0.2274], ["F", "2e", 0.3424, 0.25, 0.624], ["F", "2e", 0.3667, 0.25, 0.935], ["F", "2e", 0.8087, 0.25, 0.3344], ["F", "2e", 0.8511, 0.25, 0.7868], ["F", "4f", 0.0905, 0.0091, 0.7829], ["F", "4f", 0.1367, 0.6246, 0.4476], ["F", "4f", 0.2434, 0.5803, 0.0414], ["F", "4f", 0.2955, 0.1241, 0.4062], ["F", "4f", 0.367, 0.129, 0.1512]], "relaxed_in": "r²SCAN+rVV10", "starting_structure": "a calculated one from the Materials Project"}, "values": {"conductivity_W_per_m_K": null}, "ground_state": {"method": "r²SCAN+rVV10", "program": "dft", "energy_above_hull_meV_per_atom": 0, "magnetic_order": "none"}, "notes_on_the_results": {"notes": ["The conductivity isn't settled, since at 300 K the calculated widths of its phonons are on average 9.7% of their frequencies, and we trust this perturbation theory only up to 8%. Without four-phonon scattering, whose calculated rates are unsure once they are so high, the mean width would be 6.3%. The fitted force constants give no imaginary phonon.", "Much of the heat would pass by tunnelling between modes, which this method overestimates in a crystal of weakly bound layers, chains or molecules. The solution itself came to 0.79 W/(m K), as a mean over directions. That and the figures below may be far off, and count as no values. In our tests, crystals that were too anharmonic mostly came out at 0.4 to 0.9 times their measured conductivities, but CuI at 4 times. The force constants were fitted to the forces in 70 randomly displaced supercells, with Born charges found by perturbation theory with r²SCAN.", "By direction, the solution came to 0.61 W/(m K) along a, 1.15 along b and 0.64 along c, and its principal values are 0.50, 0.73 and 1.15. The lowest lies 37° from the normal to b and c. The lowest isn't settled, since much of it is tunnelling between modes, which this method overestimates across weakly bound layers or chains. The middle principal value, 0.73, may be too high, since 61% of it is tunnelling between modes, which this method overestimates across weakly bound chains or molecules.", "The heat capacity is 2.37 MJ/(m³ K). In displacements as large as classical thermal motion's, the cubic forces are 17% of the harmonic ones. The strongest bonds set that figure, which says little of a loosely held atom. Over all the modes, most of which carry little heat, the phonons' widths are on average 9.7% of their frequencies, and would be 6.3% without four-phonon scattering. Four-phonon collisions make 27% of the scattering of those that carry the heat.", "Half of the heat is carried by phonons below 40 cm⁻¹, and nine tenths below 544, in a spectrum that reaches 687. Half is carried by free paths of over 1.5 nm, in modes that hold 2.1% of the heat capacity. Half is carried by phonons that are faster than 1.4 km/s, and half by those that live longer than 1.3 ps. These medians follow whichever modes still carry the heat, so more scattering can raise them.", "By frequency, in steps of 100 cm⁻¹ from zero, the shares of the heat are 66, 11, 6, 2, 4 and 8%, with 3% above 600. By branch, counted from the lowest at each wavevector, the first 6 carry 17, 15, 17, 2, 2 and 2%, and the other 102 together 45%.", "These are the 8 modes with the largest shares of the heat on this mesh of 225 wavevectors, each with its number of equivalent wavevectors, its frequency, speed and lifetime, and their joint share: branch 3 at q = (0, 0, 1/5), ×2, 22 cm⁻¹, 3.3 km/s, 9.3 ps, 4.0%; branch 3 at q = (1/9, 0, 0), ×2, 23 cm⁻¹, 2.6 km/s, 5.8 ps, 2.0%; branch 2 at q = (1/9, 0, 0), ×2, 11 cm⁻¹, 1.7 km/s, 13 ps, 1.9%; branch 3 at q = (0, 1/5, 0), ×2, 22 cm⁻¹, 3.0 km/s, 4.8 ps, 1.7%; branch 2 at q = (1/9, 1/5, 0), ×4, 20 cm⁻¹, 1.9 km/s, 6.0 ps, 1.6%; branch 3 at q = (0, 1/5, 1/5), ×4, 28 cm⁻¹, 2.6 km/s, 3.4 ps, 1.6%; branch 2 at q = (0, 1/5, 1/5), ×4, 19 cm⁻¹, 2.0 km/s, 5.7 ps, 1.6%; branch 1 at q = (1/9, 1/5, 0), ×4, 15 cm⁻¹, 1.8 km/s, 5.7 ps, 1.4%. The modes nearest Γ also stand for the longer waves that the mesh misses, so their shares, and those of the lowest frequencies, depend on the mesh. The four-phonon rates are sampled at random, so the lifetime and share of a mode that is scattered mostly that way can be far off.", "It would be 18% higher without four-phonon scattering, the same with one isotope of each element, and the same by relaxation times, which treat every collision as resisting the flow. Tunnelling between modes gives 62% of it, or 0.49 W/(m K), which is left out of the shares of the heat above. Our own correction for the longest sound waves, which phono3py's mesh samples poorly, gives 4% of the conductivity. In grains of 100 nm, whose walls scatter every phonon, it is 0.77 W/(m K), or 97% as much. That includes 0.49 W/(m K) of tunnelling, which was calculated again with the walls' scattering added to the modes' widths. Of the heat in those grains, tunnelling aside, half is carried below 45 cm⁻¹ and nine tenths below 550, and the lowest three branches carry 46%. Tunnelling isn't calculated again for the mean values without four-phonon scattering and with one isotope of each element, but is held at 0.49 W/(m K).", "By the fitted force constants, the lowest optical mode at Γ is 28 cm⁻¹, with 53% of its kinetic energy on F (24% on F7 and 11% on F2) and 47% on Sb (39% on Sb3); and the lowest mode of the waves that double the cell, at q = (1/2, 0, 1/2), is 17 cm⁻¹, with 68% of its kinetic energy on Sb (44% on Sb3 and 19% on Sb2) and 32% on F (13% on F7). Under 40 cm⁻¹ the fit can be off by tens of cm⁻¹, and can hide a weak instability. A mode can be low because its atoms are heavy, so these shares needn't show which atom is held most loosely.", "At 300 K its phonons are strongly damped. Heat then also shifts their frequencies, which is left out, and can change the value by a third or more.", "A separate calculation of its harmonic spectrum, by frozen waves, found no imaginary mode at its own wavevectors."]}, "run_times": {"this_property": ["Drawing of randomly displaced supercells: 3 s on 4 vCPUs (AMD EPYC).", "r²SCAN+rVV10 single point, 74 runs: from 9 s (144 atoms, 1 k-point) to 46 s (180 atoms, 4 k-points) on 16 vCPUs (AMD EPYC), summing to 26 min.", "r²SCAN DFPT permittivity and Born charges with their ground state (36 atoms, 20 k-points, further k-points of its own for the field's response): 22 s on 16 vCPUs (AMD EPYC).", "phono3py and FourPhonon, phonon Boltzmann transport with three-phonon scattering and randomly sampled four-phonon processes, after a fit of force constants to given forces (36 atoms, 225 three-phonon q-points): 19 min on 16 vCPUs (AMD EPYC).", "Together these used 12 vCPU-hours."]}}